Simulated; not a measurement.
{"formula": "V2WMo2", "space_group": "C2/m", "property": "relaxed structure and formation energy", "method": {"name": "r²SCAN", "program": "dft", "known_error": "On alloys and other crystals with few anions or none in our tests, it missed measured formation enthalpies by 0.05 eV per atom and volumes by 1.5% on average. Its competing phases and elements may have used any of our builds. Put on one zero, their energies agreed within 0.13 meV per atom in nine of ten, but about one magnetic run in fifty ended in another state."}, "notes": ["A learned potential took the relaxation's first steps, and DFT finished it. No distortion of lower symmetry was looked for, except any that an order of spins or orbitals brings, so the crystal may be unstable against one.", "The values with spin–orbit coupling rest on a further run, with no atom moved. All the others leave it out.", "The hull is built from a list of measured and predicted phases of these elements, in the same method. Most of those were relaxed by a learned potential and then loosely by DFT, which in a few left the potential's cell as it was.", "In our tests the cohesive energies of 22 transition metals missed by 0.4 eV per atom on average, and a compound carries its elements' errors in proportion.", "The states at the Fermi level are averaged over about 0.1 eV.", "A label such as V1 counts that element's sites, in the structure's order.", "The formation energy is relative to bcc V, bcc W and bcc Mo.", "Our list of phases has no other structure of this formula, so none was compared."], "structure": {"cell": {"a": 9.337, "b": 4.338, "c": 7.533, "beta": 105.72}, "sites": [["V", "4i", 0.0536, 0, 0.3524], ["V", "4i", 0.249, 0, 0.7464], ["W", "4i", 0.4484, 0, 0.1515], ["Mo", "4i", 0.1492, 0, 0.0508], ["Mo", "4i", 0.3507, 0, 0.4516]], "relaxed_in": "r²SCAN", "before_relaxation": {"source": "a calculated one from the Alexandria database", "space_group": "C2/m", "cell": {"a": 9.364, "b": 4.376, "c": 7.571, "beta": 105.7}, "sites": [["V", "4i", 0.0534, 0, 0.3526], ["V", "4i", 0.2485, 0, 0.7465], ["W", "4i", 0.449, 0, 0.1517], ["Mo", "4i", 0.1495, 0, 0.0507], ["Mo", "4i", 0.3504, 0, 0.4517]]}}, "values": {"formation_energy_eV_per_atom": -0.12, "energy_above_hull_meV_per_atom": 3, "cohesive_energy_eV_per_atom": 5.83, "band_gap_eV": 0.0, "states_at_fermi_level_per_eV_per_atom": 0.53, "unenhanced_sommerfeld_coefficient_mJ_per_K2_per_mol_of_atoms": 1.25, "density_g_per_cm3": 10.8, "volume_Å3_per_atom": 14.69, "magnetic_order": "none", "formation_energy_with_spin_orbit_eV_per_atom": -0.114, "band_gap_with_spin_orbit_eV": 0.0, "states_at_fermi_level_with_spin_orbit_per_eV_per_atom": 0.53, "dimensions_of_bonding": 3, "is_polar": false, "nearest_neighbours_Å": {"V–Mo": 2.64, "W–Mo": 2.66}, "neighbours": {"V1": "7 Mo (4 at 2.64 to 2.67 and 3 at 3.10 to 3.11 Å), 5 V at 2.67 to 3.07 Å and 2 W at 2.68 Å", "V2": "6 Mo at 2.64 to 2.70 Å, 4 V (1 at 2.72, 1 at 3.03 and 2 at 3.07 Å) and 4 W (1 at 2.72, 2 at 3.08 and 1 at 3.11 Å)", "W": "7 Mo (4 at 2.66 to 2.69 and 3 at 3.07 to 3.09 Å), 6 V (3 at 2.68 to 2.72 and 3 at 3.08 to 3.11 Å) and 1 W at 2.71 Å", "Mo1": "5 V (4 at 2.66 to 2.70 and 1 at 3.11 Å), 5 W (2 at 2.67, 1 at 2.69 and 2 at 3.09 Å) and 4 Mo (1 at 2.68 and 3 at 3.10 Å)", "Mo2": "8 V (6 at 2.64 to 2.67 and 2 at 3.10 Å), 2 W at 2.66 and 3.07 Å and 4 Mo (1 at 2.68, 2 at 3.09 and 1 at 3.10 Å)"}, "lowest_mixture_of_other_formulas": [{"formula": "V4Mo5", "space_group": "C2/m", "share_of_atoms": 0.45, "formation_energy_eV_per_atom": -0.135, "structure_is_from": "OQMD"}, {"formula": "VW2", "space_group": "I4/mmm", "share_of_atoms": 0.3, "formation_energy_eV_per_atom": -0.096, "structure_is_from": "OQMD"}, {"formula": "V2Mo3", "space_group": "R-3m", "share_of_atoms": 0.25, "formation_energy_eV_per_atom": -0.137, "structure_is_from": "Alexandria"}], "energy_above_that_mixture_meV_per_atom": 3}, "notes_on_the_results": {"notes": ["The relaxed crystal is itself among the listed phases, one from Alexandria.", "No lower state came from starting with parallel or opposed spins."]}, "run_times": {"relaxation_and_ground_state": ["The learned potential PET-OMat, first guess at the structure, which DFT may not use (10 atoms): 11 s on 4 vCPUs (AMD EPYC).", "r²SCAN single point, 2 runs (10 atoms): 12 s (240 k-points, light settings) and 20 s (72 k-points, spin-polarised) on 4 vCPUs (AMD EPYC).", "r²SCAN single point, 9 runs: from 8 s (10 atoms, 240 k-points, spin-polarised, light settings) to 22 s (20 atoms, 120 k-points, spin-polarised, light settings) on 16 vCPUs, summing to 2.1 min.", "r²SCAN relaxation, 2 runs (10 atoms): 14 s (288 k-points, 6 steps) and 19 s (576 k-points, 5 steps) on 16 vCPUs (AMD EPYC).", "r²SCAN single point with band energies (10 atoms, 384 k-points, bands at 432 k-points): 20 s on 16 vCPUs (AMD EPYC).", "r²SCAN single point with density of states (10 atoms, 147 k-points, 1,176-point k-mesh for the density of states): 10 s on 16 vCPUs (AMD EPYC).", "r²SCAN+SOC single point with density of states (10 atoms, 147 k-points, 1,176-point k-mesh for the density of states): 45 s on 16 vCPUs (AMD EPYC).", "Together these used 66 vCPU-minutes."]}}